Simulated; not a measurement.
{"material": "YCu₅ on ZnO(10-10)", "family": "contacts to zinc oxide and gallium oxide", "design": {"semiconductor": "ZnO", "face": "(10-10)", "contact": "YCu5"}, "name": "YCu₅ on ZnO(10-10)", "semiconductor": "ZnO", "semiconductor_face": "(10-10)", "contact": "YCu5", "contact_structure": "relaxed from COD 2106139", "contact_space_group": "P6/mmm", "spin": "none, so any magnetic order is left out", "terminating_element": null, "segregated_element": null, "method": "Periodic cells of alternating semiconductor and contact, each with two interfaces and its own orientation of the contact, which takes the strain. The learned potential PET-MAD chose each cell's endings and arrangement. Our DFT code then relaxed all but the semiconductor's middle in r²SCAN (PAW, 480 eV). A barrier joins r²SCAN's Fermi level to the bulk's HSE06 band edges through the electrostatic potential in that middle, with spin–orbit coupling in the valence edge. It and the interface energy are means of the cell's two interfaces. The interface energy is against the bulk semiconductor and the strained contact, whose strain energy is the learned potential's, at the chemical potentials given, which are in the middle of any range that is left free, and against the pure element for any added atoms. That with no reservoir has each cell at the potentials that favour it least, of those that the two crystals allow. A relaxation has settled once its forces are under 0.12 eV/Å and the next step promises under 0.03 eV, or once they are under 0.35 eV/Å and two steps have gained under 0.03 eV.", "check_against_measurements": {"summary": "This method failed its comparison with measurements on such contacts. Against published electron barriers of 28 contacts on ZnO and β-Ga₂O₃, it was 0.57 eV off (root mean square), and 0.28 eV too low on average. The difference between two contacts was 0.75 eV off, which is worse than the 0.25 eV of predicting none, as it makes barriers vary with the metal far more than measured ones do. Compounds and interface energies are unchecked. That comparison came before the search was made to favour stoichiometric faces, and a rerun of most of its cases was still worse than predicting none. The calculated gaps of ZnO and β-Ga₂O₃ are only 2.50 and 4.19 eV, against a measured 3.35 (as quoted in Allen's thesis, University of Canterbury, 2008) and 4.88 (as quoted by Mock et al., Physical Review B 96, 245205, 2017), so hole barriers are probably too low. So these values are this method's, and aren't known to be a real contact's.", "properties": {}}, "notes": ["every interface is clean and at 0 K; the search lets the outer 3 to 4 Å of each crystal mix, which for a reactive metal can take up most or all of the contact, as that may be only 11 Å thick", "the search is short and can miss the lowest arrangement, and the barriers have no image lowering or band bending", "the k-mesh is shifted to leave out the zone's centre, so states at a band's very edge aren't sampled; a negative barrier means that the Fermi level lies in the band, and its size is rough", "VASP supplied the band edges' small steps from the k-mesh to the true extrema, and the spin–orbit shift", "in choosing the cells, any more or less O than a stoichiometric face has was priced at whichever end of the semiconductor's range of chemical potentials favours it least"], "caution": "Some of these results are doubtful; see the notes after them.", "electron_barrier_eV": -0.43, "hole_barrier_eV": 2.93, "hse06_band_gap_eV": 2.5, "interface_energy_J_per_m2": -0.79, "interface_energy_with_no_reservoir_J_per_m2": -0.41, "values_are": "means over the cells", "cells_without_a_result": 0, "barrier_standard_error_eV": 0.49, "barrier_standard_error_is": "from the difference between a cell's two interfaces", "chemical_potentials_against_the_elements_eV": {"Zn": -1.64, "O": -1.64, "Y": -0.6, "Cu": -0.12}, "cells": [{"contact_face": "(10-10)", "contact_strains_percent": [7.0, 4.6], "area_angstrom2": 67.7, "formula": "Cu48O64Y15Zn64", "electron_barrier_eV": -0.43, "hole_barrier_eV": 2.93, "interface_energy_J_per_m2": -0.79, "rough_electron_barriers_at_the_semiconductors_upper_and_lower_faces_from_the_field_in_its_middle_eV": [0.06, -0.92], "k_mesh": [6, 2, 1], "largest_force_eV_per_angstrom": 0.064, "relaxation_settled": true, "thickest_mixed_layer_angstrom": 3.2, "contact_atoms": 63, "contact_atoms_over_3.6_angstrom_from_the_semiconductors": 27, "structure_from_the_learned_potential": {"lattice_angstrom": [[0.0, 5.226, 0.0], [-12.955, 0.0, 0.0], [2.843, -0.312, 37.686]], "species": ["Cu", "Cu", "Cu", "Cu", "Cu", "Cu", "Cu", "Cu", "Cu", "Cu", "Cu", "Cu", "Zn", "Zn", "Cu", "Cu", "Cu", "Y", "Y", "Y", "Y", "Zn", "O", "O", "Zn", "O", "O", "Y", "Zn", "O", "O", "Zn", "O", "O", "Zn", "Zn", "O", "O", "O", "Zn", "O", "Zn", "Zn", "Zn", "Zn", "O", "Zn", "O", "Zn", "O", "Zn", "O", "Zn", "O", "Zn", "O", "Zn", "O", "Zn", "O", "Zn", "O", "Zn", "O", "Zn", "O", "Zn", "O", "Zn", "O", "Zn", "O", "Zn", "O", "Zn", "O", "Zn", "O", "Zn", "O", "Zn", "O", "Zn", "O", "Zn", "O", "Zn", "O", "Zn", "O", "Zn", "O", "Zn", "O", "Zn", "O", "Zn", "O", "Zn", "O", "Zn", "O", "Zn", "O", "Zn", "O", "Zn", "O", "Zn", "Zn", "Zn", "Zn", "O", "O", "O", "O", "O", "Zn", "Zn", "Zn", "Zn", "O", "O", "O", "Zn", "O", "Zn", "O", "Zn", "O", "O", "Zn", "Zn", "O", "O", "Zn", "Zn", "Zn", "O", "O", "Y", "O", "O", "O", "O", "Zn", "Zn", "Y", "Zn", "Y", "Y", "Cu", "Cu", "Cu", "Cu", "Zn", "Cu", "Cu", "Cu", "Cu", "Cu", "Cu", "Cu", "Cu", "Cu", "Cu", "Cu", "Y", "Y", "Y", "Cu", "Cu", "Cu", "Cu", "Cu", "Cu", "Cu", "Cu", "Cu", "Cu", "Cu", "Cu", "Cu", "Cu", "Cu", "Y", "Y", "Y", "Cu", "Cu", "Cu"], "cartesian_positions_angstrom": [[-4.04, 0.543, -14.362], [-8.363, 0.513, -14.354], [-12.687, 0.38, -13.926], [-6.213, 1.909, -13.861], [-6.207, 4.434, -13.831], [-10.6, 1.657, -13.534], [-1.801, 1.748, -13.562], [-1.823, 4.339, -13.541], [-10.601, 4.207, -13.54], [-12.72, 2.991, -12.517], [-8.47, 4.463, -12.302], [-4.009, 4.412, -12.388], [-3.965, 2.084, -12.438], [-8.436, 2.002, -12.359], [-6.296, 3.232, -11.803], [-10.496, 2.874, -11.426], [-1.949, 3.105, -11.445], [-6.099, 0.648, -11.223], [-11.255, 0.171, -10.859], [-1.965, 0.48, -10.61], [-8.161, 3.925, -9.388], [-0.057, 2.804, -9.812], [-12.995, 0.605, -9.548], [-3.588, 0.244, -9.252], [-10.448, 2.238, -9.141], [-9.755, 0.273, -9.209], [-6.429, 5.224, -9.234], [-4.548, 3.537, -9.285], [-12.978, 0.012, -7.644], [-12.957, 3.242, -7.716], [-9.557, 3.122, -7.589], [-9.824, 5.141, -7.261], [-3.351, 3.224, -7.461], [-6.444, 3.116, -7.674], [-3.196, 5.284, -7.333], [-6.422, 5.173, -7.276], [-1.557, 0.666, -6.577], [-8.111, 0.511, -6.517], [-4.846, 0.603, -6.438], [-1.61, 2.663, -6.654], [-11.433, 0.639, -6.546], [-7.995, 2.479, -6.513], [-11.461, 2.626, -6.577], [-4.902, 2.556, -6.435], [-4.85, -0.02, -4.556], [-4.872, 3.247, -4.653], [-1.607, 0.007, -4.67], [-1.616, 3.244, -4.754], [-11.353, 0.008, -4.634], [-11.324, 3.247, -4.745], [-8.099, -0.04, -4.584], [-8.088, 3.211, -4.723], [-6.478, 2.62, -3.74], [-6.478, 0.64, -3.74], [-3.239, 2.62, -3.74], [-3.239, 0.64, -3.74], [0.0, 2.62, -3.74], [0.0, 0.64, -3.74], [-9.716, 2.62, -3.74], [-9.716, 0.64, -3.74], [-3.239, 0.008, -1.87], [-3.239, 3.253, -1.87], [0.0, 0.008, -1.87], [0.0, 3.253, -1.87], [-9.716, 0.008, -1.87], [-9.716, 3.253, -1.87], [-6.478, 0.008, -1.87], [-6.478, 3.253, -1.87], [-4.858, 2.62, -0.935], [-4.858, 0.64, -0.935], [-1.619, 2.62, -0.935], [-1.619, 0.64, -0.935], [-11.336, 2.62, -0.935], [-11.336, 0.64, -0.935], [-8.097, 2.62, -0.935], [-8.097, 0.64, -0.935], [-1.619, 0.008, 0.935], [-1.619, 3.253, 0.935], [-11.336, 0.008, 0.935], [-11.336, 3.253, 0.935], [-8.097, 0.008, 0.935], [-8.097, 3.253, 0.935], [-4.858, 0.008, 0.935], [-4.858, 3.253, 0.935], [-3.239, 2.62, 1.87], [-3.239, 0.64, 1.87], [0.0, 2.62, 1.87], [0.0, 0.64, 1.87], [-9.716, 2.62, 1.87], [-9.716, 0.64, 1.87], [-6.478, 2.62, 1.87], [-6.478, 0.64, 1.87], [0.0, 0.008, 3.74], [0.0, 3.253, 3.74], [-9.716, 0.008, 3.74], [-9.716, 3.253, 3.74], [-6.478, 0.008, 3.74], [-6.478, 3.253, 3.74], [-3.239, 0.008, 3.74], [-3.239, 3.253, 3.74], [-1.623, 2.608, 4.656], [-1.622, 0.624, 4.712], [-11.334, 2.624, 4.636], [-11.344, 0.653, 4.636], [-8.096, 2.627, 4.649], [-8.087, 0.652, 4.646], [-4.858, 2.611, 4.665], [-4.857, 0.624, 4.718], [-8.004, 5.222, 6.466], [-11.413, 5.224, 6.457], [-4.839, 5.202, 6.577], [-1.649, 5.206, 6.572], [-11.335, 3.254, 6.526], [-1.641, 3.22, 6.551], [-4.868, 3.216, 6.566], [-8.072, 3.25, 6.546], [-9.711, 0.689, 7.228], [0.0, 2.571, 7.394], [-9.71, 2.649, 7.415], [-3.251, 2.569, 7.465], [-6.478, 2.564, 7.468], [-0.004, 0.594, 7.512], [-6.47, 0.58, 7.556], [-3.243, 0.586, 7.593], [-9.712, 5.176, 8.929], [-12.888, 3.183, 9.275], [-12.892, 5.156, 9.376], [-3.27, 3.183, 9.376], [-6.518, 5.124, 9.413], [-6.552, 3.14, 9.384], [-9.705, 3.238, 9.391], [-3.239, 5.175, 9.471], [-1.571, 2.54, 10.097], [-11.168, 0.507, 10.205], [-8.25, 0.463, 10.219], [-4.905, 2.501, 10.208], [-11.356, 2.458, 10.214], [-8.121, 2.415, 10.283], [-1.543, 0.579, 10.354], [-4.918, 0.527, 10.418], [-9.716, 4.81, 11.667], [-1.405, 3.293, 11.908], [-11.208, 3.173, 12.082], [-5.02, 3.162, 12.088], [-8.474, 2.979, 12.231], [-1.363, 0.087, 12.289], [-5.09, 0.088, 12.371], [-3.131, 2.799, 13.065], [-12.863, 2.5, 12.943], [-6.663, 2.814, 13.419], [-10.073, 2.476, 13.858], [-12.032, 0.194, 13.905], [-7.678, 0.21, 13.945], [-3.179, 0.191, 13.986], [-1.094, 1.354, 14.71], [-1.104, 4.169, 14.89], [-5.458, 0.228, 14.925], [-9.812, 5.129, 15.059], [-11.859, 3.987, 15.957], [-3.462, 4.04, 15.924], [-7.698, 4.053, 15.976], [-3.386, 1.473, 15.975], [-7.74, 1.417, 15.995], [-11.872, 1.348, 16.06], [-5.56, 2.715, 16.386], [-9.78, 2.754, 16.715], [-1.194, 2.652, 16.746], [-9.859, 0.122, 17.988], [-1.235, 0.071, 17.885], [-5.527, 0.113, 17.815], [-7.642, 2.723, 18.017], [-11.975, 2.732, 18.029], [-3.404, 2.8, 17.958], [-9.819, 2.738, 19.394], [-1.2, 2.698, 19.303], [-5.519, 2.726, 19.277], [-7.674, 4.039, 20.04], [-11.996, 4.047, 20.056], [-3.359, 4.063, 19.98], [-7.692, 1.419, 20.076], [-11.973, 1.434, 20.072], [-3.365, 1.46, 19.928], [-9.83, 0.09, 20.822], [-1.177, 0.204, 20.72], [-5.539, 0.179, 20.696], [-9.844, 2.692, 22.274], [-1.132, 2.832, 22.132], [-5.594, 2.808, 22.108], [-7.709, 0.054, 22.12], [-11.954, 0.111, 22.102], [-3.362, 0.204, 21.922]]}, "structure_relaxed_in_r2scan": {"lattice_angstrom": [[0.0, 5.226, 0.0], [-12.955, 0.0, 0.0], [2.823, -0.309, 37.712]], "species": ["Cu", "Cu", "Cu", "Cu", "Cu", "Cu", "Cu", "Cu", "Cu", "Cu", "Cu", "Cu", "Zn", "Zn", "Cu", "Cu", "Cu", "Y", "Y", "Y", "Y", "Zn", "O", "O", "Zn", "O", "O", "Y", "Zn", "O", "O", "Zn", "O", "O", "Zn", "Zn", "O", "O", "O", "Zn", "O", "Zn", "Zn", "Zn", "Zn", "O", "Zn", "O", "Zn", "O", "Zn", "O", "Zn", "O", "Zn", "O", "Zn", "O", "Zn", "O", "Zn", "O", "Zn", "O", "Zn", "O", "Zn", "O", "Zn", "O", "Zn", "O", "Zn", "O", "Zn", "O", "Zn", "O", "Zn", "O", "Zn", "O", "Zn", "O", "Zn", "O", "Zn", "O", "Zn", "O", "Zn", "O", "Zn", "O", "Zn", "O", "Zn", "O", "Zn", "O", "Zn", "O", "Zn", "O", "Zn", "O", "Zn", "O", "Zn", "Zn", "Zn", "Zn", "O", "O", "O", "O", "O", "Zn", "Zn", "Zn", "Zn", "O", "O", "O", "Zn", "O", "Zn", "O", "Zn", "O", "O", "Zn", "Zn", "O", "O", "Zn", "Zn", "Zn", "O", "O", "Y", "O", "O", "O", "O", "Zn", "Zn", "Y", "Zn", "Y", "Y", "Cu", "Cu", "Cu", "Cu", "Zn", "Cu", "Cu", "Cu", "Cu", "Cu", "Cu", "Cu", "Cu", "Cu", "Cu", "Cu", "Y", "Y", "Y", "Cu", "Cu", "Cu", "Cu", "Cu", "Cu", "Cu", "Cu", "Cu", "Cu", "Cu", "Cu", "Cu", "Cu", "Cu", "Y", "Y", "Y", "Cu", "Cu", "Cu"], "cartesian_positions_angstrom": [[-4.046, 0.558, -14.378], [-8.344, 0.512, -14.361], [-12.672, 0.369, -13.971], [-6.2, 1.904, -13.867], [-6.205, 4.42, -13.837], [-10.602, 1.663, -13.555], [-1.783, 1.734, -13.571], [-1.798, 4.32, -13.572], [-10.604, 4.204, -13.561], [-12.706, 2.98, -12.564], [-8.472, 4.475, -12.302], [-3.986, 4.439, -12.416], [-3.959, 2.11, -12.45], [-8.425, 2.008, -12.364], [-6.278, 3.235, -11.792], [-10.467, 2.899, -11.443], [-1.946, 3.107, -11.46], [-6.08, 0.661, -11.216], [-11.254, 0.19, -10.887], [-1.939, 0.479, -10.601], [-8.158, 3.942, -9.417], [-0.048, 2.805, -9.839], [-12.98, 0.61, -9.541], [-3.562, 0.237, -9.264], [-10.461, 2.253, -9.167], [-9.788, 0.289, -9.21], [-6.404, 5.198, -9.247], [-4.541, 3.532, -9.311], [-12.975, 0.002, -7.649], [-12.96, 3.238, -7.709], [-9.586, 3.122, -7.608], [-9.834, 5.14, -7.276], [-3.362, 3.227, -7.464], [-6.455, 3.126, -7.643], [-3.197, 5.276, -7.343], [-6.424, 5.176, -7.29], [-1.56, 0.664, -6.585], [-8.116, 0.51, -6.528], [-4.849, 0.606, -6.445], [-1.616, 2.663, -6.665], [-11.438, 0.644, -6.55], [-8.02, 2.481, -6.524], [-11.461, 2.628, -6.572], [-4.909, 2.56, -6.439], [-4.85, -0.02, -4.57], [-4.871, 3.247, -4.648], [-1.605, 0.006, -4.683], [-1.617, 3.244, -4.752], [-11.354, 0.01, -4.646], [-11.327, 3.25, -4.739], [-8.1, -0.041, -4.601], [-8.09, 3.209, -4.723], [-6.478, 2.62, -3.74], [-6.478, 0.64, -3.74], [-3.239, 2.62, -3.74], [-3.239, 0.64, -3.74], [0.0, 2.62, -3.74], [0.0, 0.64, -3.74], [-9.716, 2.62, -3.74], [-9.716, 0.64, -3.74], [-3.239, 0.008, -1.87], [-3.239, 3.253, -1.87], [0.0, 0.008, -1.87], [0.0, 3.253, -1.87], [-9.716, 0.008, -1.87], [-9.716, 3.253, -1.87], [-6.478, 0.008, -1.87], [-6.478, 3.253, -1.87], [-4.858, 2.62, -0.935], [-4.858, 0.64, -0.935], [-1.619, 2.62, -0.935], [-1.619, 0.64, -0.935], [-11.336, 2.62, -0.935], [-11.336, 0.64, -0.935], [-8.097, 2.62, -0.935], [-8.097, 0.64, -0.935], [-1.619, 0.008, 0.935], [-1.619, 3.253, 0.935], [-11.336, 0.008, 0.935], [-11.336, 3.253, 0.935], [-8.097, 0.008, 0.935], [-8.097, 3.253, 0.935], [-4.858, 0.008, 0.935], [-4.858, 3.253, 0.935], [-3.239, 2.62, 1.87], [-3.239, 0.64, 1.87], [0.0, 2.62, 1.87], [0.0, 0.64, 1.87], [-9.716, 2.62, 1.87], [-9.716, 0.64, 1.87], [-6.478, 2.62, 1.87], [-6.478, 0.64, 1.87], [0.0, 0.008, 3.74], [0.0, 3.253, 3.74], [-9.716, 0.008, 3.74], [-9.716, 3.253, 3.74], [-6.478, 0.008, 3.74], [-6.478, 3.253, 3.74], [-3.239, 0.008, 3.74], [-3.239, 3.253, 3.74], [-1.624, 2.608, 4.664], [-1.622, 0.623, 4.711], [-11.334, 2.62, 4.64], [-11.344, 0.65, 4.633], [-8.095, 2.623, 4.654], [-8.087, 0.65, 4.643], [-4.858, 2.61, 4.675], [-4.857, 0.622, 4.719], [-8.002, 5.217, 6.47], [-11.412, 5.217, 6.46], [-4.841, 5.201, 6.589], [-1.652, 5.203, 6.58], [-11.335, 3.248, 6.521], [-1.643, 3.218, 6.553], [-4.871, 3.215, 6.569], [-8.071, 3.246, 6.542], [-9.71, 0.679, 7.224], [0.001, 2.564, 7.402], [-9.709, 2.638, 7.418], [-3.254, 2.566, 7.48], [-6.483, 2.562, 7.487], [-0.004, 0.588, 7.51], [-6.473, 0.579, 7.56], [-3.244, 0.584, 7.596], [-9.705, 5.17, 8.934], [-12.883, 3.172, 9.272], [-12.9, 5.144, 9.388], [-3.273, 3.182, 9.377], [-6.522, 5.127, 9.437], [-6.559, 3.14, 9.391], [-9.699, 3.225, 9.364], [-3.243, 5.173, 9.493], [-1.569, 2.534, 10.108], [-11.17, 0.494, 10.188], [-8.262, 0.471, 10.22], [-4.909, 2.503, 10.223], [-11.342, 2.446, 10.21], [-8.128, 2.421, 10.31], [-1.545, 0.576, 10.355], [-4.92, 0.533, 10.419], [-9.735, 4.828, 11.685], [-1.403, 3.3, 11.899], [-11.175, 3.121, 12.065], [-5.008, 3.186, 12.083], [-8.447, 3.009, 12.23], [-1.342, 0.091, 12.316], [-5.113, 0.092, 12.404], [-3.127, 2.793, 13.063], [-12.857, 2.527, 12.955], [-6.634, 2.801, 13.434], [-10.038, 2.498, 13.868], [-12.032, 0.21, 13.906], [-7.676, 0.201, 13.909], [-3.172, 0.19, 13.989], [-1.077, 1.367, 14.725], [-1.097, 4.164, 14.905], [-5.474, 0.246, 14.951], [-9.811, 5.164, 15.074], [-11.854, 4.017, 15.974], [-3.474, 4.045, 15.933], [-7.701, 4.054, 15.955], [-3.399, 1.483, 15.974], [-7.75, 1.415, 15.975], [-11.85, 1.363, 16.061], [-5.574, 2.717, 16.383], [-9.779, 2.762, 16.71], [-1.19, 2.658, 16.756], [-9.86, 0.136, 18.011], [-1.246, 0.075, 17.906], [-5.534, 0.126, 17.849], [-7.644, 2.729, 18.011], [-11.966, 2.743, 18.028], [-3.42, 2.79, 17.969], [-9.82, 2.752, 19.392], [-1.194, 2.707, 19.303], [-5.526, 2.738, 19.294], [-7.675, 4.047, 20.042], [-11.991, 4.048, 20.07], [-3.358, 4.064, 19.991], [-7.698, 1.425, 20.079], [-11.971, 1.434, 20.07], [-3.366, 1.471, 19.956], [-9.832, 0.083, 20.827], [-1.181, 0.208, 20.731], [-5.546, 0.18, 20.716], [-9.849, 2.693, 22.264], [-1.124, 2.845, 22.13], [-5.592, 2.807, 22.12], [-7.716, 0.061, 22.136], [-11.963, 0.119, 22.119], [-3.374, 0.194, 21.942]]}}], "notes_on_the_results": {"notes": ["in cell 1 one or more of the contact's atoms have at least four O neighbours, as in their oxide, which the mixed layer's thickness can miss; the barrier is that of this reacted interface", "at electron barriers under 0.37 eV the Fermi level is inside r²SCAN's own conduction band, whose electrons may hold the barrier up", "in its cell the two crystals have mixed, so the interface isn't abrupt: the barrier there is that of the mixed layer found, and not of the contact's own crystal and face, and the interface energy includes the heat of that reaction, as far as this thin cell and short search let it go", "the search could add or remove atoms at the chemical potentials given, as if from a reservoir, and the interface energy includes what that gained; had the two crystals been their only source, with pure elements left over, the same cells would give −0.41 J/m², or less if those elements reacted in turn"]}, "run_times": ["structure search with the learned potential PET-MAD (191 atoms): 964 s on 16 vCPUs (AMD EPYC).", "r²SCAN relaxation in our DFT code (191 atoms): 297 s on 16 vCPUs (AMD EPYC).", "r²SCAN single point in our DFT code (191 atoms): 1,801 s on 16 vCPUs (Intel Xeon)."]}